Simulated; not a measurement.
{"formula": "CdSiAs2", "space_group": "I-42d", "property": "vacancy", "of": {"defect": "As vacancy", "charge": 0}, "method": {"name": "r²SCAN supercell, relaxed in a fixed cell", "program": "dft", "known_error": "In 25 pure metals the vacancy's energy was 0.3 eV from the measured one on average and up to 1.1 eV off, and five vacancies other than O's in compounds with a gap were 0.2 to 1.1 eV too low; no alloy or metallic compound was checked, and of magnetic compounds only two oxides, whose O vacancies were 0.3 and 0.9 eV too high."}, "notes": ["It is in a supercell of 64 atoms that repeats every 11.8 Å.", "In the compound the chemical potential of As is at most its element's, and wherever it is lower, the vacancy costs less by as much.", "Only the neutral defect was calculated, though in a crystal with a gap a charged one may cost less."], "structure": {"cell": {"a": 5.918, "c": 10.937}, "sites": [["Cd", "4a", 0, 0, 0], ["Si", "4b", 0, 0, 0.5], ["As", "8d", 0.2905, 0.25, 0.125]], "relaxed_in": "r²SCAN", "starting_structure": "a calculated one from the Materials Project"}, "values": {"formation_energy_with_its_atom_put_in_its_element_eV": 2.68, "the_same_with_no_atom_moved_eV": 3.2, "element_as": "black As (space group Cmce, not its usual form)", "change_of_net_moment_muB": null}, "ground_state": {"method": "r²SCAN", "program": "dft", "energy_above_hull_meV_per_atom": 0, "magnetic_order": "none"}, "notes_on_the_results": {"notes": ["Relaxing moves the nearest atoms: 2 Si by between 0.09 Å inwards and 0.01 Å outwards; 2 Cd by between 1.45 Å inwards and 0.30 Å outwards. The distances that shorten by 0.4 Å or more, to under 3.6 Å, are 1 Cd–Si from 4.18 to 2.79 Å, 1 Cd–Si from 4.03 to 2.83 Å and 1 Cd–Cd from 4.03 to 3.52 Å.", "It has a moment of 0.30 μB. This cell's electrons don't divide between the spins in whole numbers, as a lone defect's would, so its moment is unsure. The crystal's gap in r²SCAN is 1.09 eV, and the vacancy leaves 1.0 empty states in it, about 0.3 eV above the valence band (from 0.0 to 0.4 eV in this cell). Its filled levels lie up to about 0.2 eV above the valence band, so any electrons that it frees lie there or lower.", "A learned potential (PET-OMat) gave DFT its first guess. It also pushed the atoms around this vacancy to look for other minima, and the lowest that it reached in that way led DFT to the form that counts. Such a search can miss a still lower one. Also relaxed: the same site from its first guess, 0.20 eV higher (its largest move is Cd's 0.58 Å and its shortest new contact is Cd–Cd at 3.13 Å).", "The remaining notes are on the crystal's structure and ground state.", "At its size, the gap in r²SCAN is typically 20 to 40% too narrow, by our tests, and can be under half the real one."]}, "run_times": {"this_property": ["The learned potential PET-OMat, relaxations of a supercell with a vacancy (63 atoms, 1 defect position): 46 s on 16 vCPUs (AMD EPYC).", "r²SCAN relaxation in a fixed cell, 7 runs (9 k-points): from 60 s (63 atoms, 6 steps) to 2.1 min (63 atoms, spin-polarised, 5 steps) on 16 vCPUs (AMD EPYC), summing to 9.5 min.", "r²SCAN single point, 9 runs (63 atoms, spin-polarised): from 52 s (9 k-points) to 3.7 min (16 k-points) on 16 vCPUs, summing to 16 min.", "r²SCAN single point, 2 runs (8 atoms): 9 s (72 k-points) and 11 s (128 k-points) on 4 vCPUs (AMD EPYC).", "Together these used 6.9 vCPU-hours.", "Its runs, timed or not, include those on the perfect crystal, but not any shared ones behind its element's energy."]}}